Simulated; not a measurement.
{"formula": "ScP3O9", "space_group": "Cc", "property": "band gap under pressure", "method": {"name": "r²SCAN, from cells of slightly less and more volume with the shape and atoms relaxed, at 0 K", "program": "dft", "known_error": "In our tests of r²SCAN on nine mostly stiff crystals without moments, the gap's dE/d ln V was on average 1.0 eV from the measured one and its dE/dP 7 meV per GPa, though a soft crystal's error per GPa can be many times that."}, "notes": ["The remaining notes are on the crystal's structure and ground state.", "The gap in r²SCAN is typically 20 to 30% too narrow, by our tests."], "structure": {"cell": {"a": 13.586, "b": 19.591, "c": 9.725, "beta": 127.08}, "sites": [["Sc", "4a", 0, 0.0776, 0], ["Sc", "4a", 0.0018, 0.4105, 0.0005], ["Sc", "4a", 0.4828, 0.2566, 0.9633], ["P", "4a", 0.1369, 0.1952, 0.3073], ["P", "4a", 0.1372, 0.1364, 0.8193], ["P", "4a", 0.1474, 0.4715, 0.8343], ["P", "4a", 0.2252, 0.3585, 0.7035], ["P", "4a", 0.2547, 0.3102, 0.2576], ["P", "4a", 0.2642, 0.0246, 0.776], ["P", "4a", 0.3432, 0.1371, 0.6508], ["P", "4a", 0.349, 0.1998, 0.1482], ["P", "4a", 0.3552, 0.469, 0.6674], ["O", "4a", 0.0312, 0.2185, 0.3036], ["O", "4a", 0.0449, 0.1048, 0.8358], ["O", "4a", 0.0551, 0.4612, 0.8678], ["O", "4a", 0.0905, 0.1692, 0.6523], ["O", "4a", 0.1068, 0.161, 0.1493], ["O", "4a", 0.1253, 0.4724, 0.2157], ["O", "4a", 0.1305, 0.3108, 0.57], ["O", "4a", 0.1342, 0.3329, 0.0977], ["O", "4a", 0.1459, 0.0072, 0.133], ["O", "4a", 0.1607, 0.4009, 0.7679], ["O", "4a", 0.2161, 0.1443, 0.4644], ["O", "4a", 0.2159, 0.1906, 0.9692], ["O", "4a", 0.2326, 0.2558, 0.3594], ["O", "4a", 0.2414, 0.0819, 0.8702], ["O", "4a", 0.2517, 0.4121, 0.6056], ["O", "4a", 0.281, 0.4775, 0.0143], ["O", "4a", 0.3237, 0.0637, 0.6995], ["O", "4a", 0.3301, 0.2707, 0.2066], ["O", "4a", 0.3407, 0.3626, 0.3836], ["O", "4a", 0.3435, 0.3301, 0.8555], ["O", "4a", 0.3534, 0.1892, 0.7702], ["O", "4a", 0.3619, 0.02, 0.4164], ["O", "4a", 0.3753, 0.1457, 0.2737], ["O", "4a", 0.3881, 0.4996, 0.3296], ["O", "4a", 0.4423, 0.2114, 0.1171], ["O", "4a", 0.4462, 0.1334, 0.6371], ["O", "4a", 0.4595, 0.4425, 0.6715]], "relaxed_in": "r²SCAN", "starting_structure": "a calculated one from the Materials Project"}, "values": {"gap_slope_with_pressure_meV_per_GPa": 79.1, "gap_slope_with_log_volume_eV": -3.83, "least_direct_gap_slope_with_log_volume_eV": -3.79, "hydrostatic_bulk_modulus_GPa": 48.5}, "ground_state": {"method": "r²SCAN", "program": "dft", "energy_above_hull_meV_per_atom": 0, "band_gap_eV": 5.86, "magnetic_order": "none"}, "notes_on_the_results": {"notes": ["With 2% less and more volume (steps of 0.02 in ln V), and the shape and atoms relaxed, the pressure changes by +0.99 and −0.95 GPa, which is a bulk modulus of 48.5 GPa. Each 1% of volume changes a by 0.32%, b by 0.27% and c by 0.33%, and the angles too.", "The r²SCAN gap changes by +73 meV when squeezed and by −80 meV when stretched, so dE/d ln V is −3.83 eV and dE/dP is 79.1 meV per GPa.", "The least direct gap changes by +73 meV when squeezed and by −79 meV when stretched, so its dE/d ln V is −3.79 eV and its dE/dP is 78.3 meV per GPa."]}, "run_times": {"this_property": ["r²SCAN relaxation in a fixed cell, 7 runs (78 atoms, 40 k-points): from 94 s (3 steps) to 3.1 min (6 steps) on 16 vCPUs (AMD EPYC), summing to 17 min.", "r²SCAN single point with band energies, 3 runs (78 atoms, 12 k-points, bands at 44 k-points): 72 to 80 s each on 16 vCPUs (AMD EPYC), summing to 3.8 min.", "Together these used 5.7 vCPU-hours."]}}